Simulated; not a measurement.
{"formula": "Mn9Te8", "space_group": "P1", "property": "electric field gradients and quadrupole couplings", "method": {"name": "r²SCAN+rVV10", "program": "dft", "known_error": "In our tests on 74 crystals, none a known magnet or with a U, 83 quadrupole couplings lay typically 10% from the measured ones, but small ones can be far off, and in four salts with nearly degenerate d orbitals Fe's Mössbauer splittings were mostly 1.6 to 3 times too large."}, "notes": ["The gradients are for atoms at rest. Vzz is the tensor's principal value of largest size. A coupling is the size of eQVzz/h, for the isotope's tabulated quadrupole moment Q (Stone, IAEA, INDC(NDS)-0833, 2021). A site's number counts its element's sites in the structure's order.", "Spin–orbit coupling is left out, which can move the gradients at and beside Te. In our tests it moved some heavy elements' by next to nothing, and Bi's in Bi₂Se₃ by over half.", "The gradients are those of the magnetic state, whose order, uneven filling of the orbitals or slight distortion can give a site a gradient or an asymmetry that the structure's symmetry forbids. Where it makes a site's atoms differ, the largest is given. An NQR line leaves out the hyperfine field of that order, which would split it.", "The remaining notes are on the crystal's structure and ground state.", "r²SCAN+rVV10 can choose the wrong magnetic order, or give one to a crystal that really has none."], "caution": "Some of these results are doubtful; see the notes after them.", "structure": {"cell": {"a": 7.344, "b": 7.672, "c": 8.033, "alpha": 74.57, "beta": 73.95, "gamma": 87.57}, "sites": [["Mn", "1a", 0, 0, 0], ["Mn", "1a", -0.0071, 0.9965, 0.5018], ["Mn", "1a", 0.3988, 0.8366, 0.192], ["Mn", "1a", 0.6258, 0.2386, 0.0357], ["Mn", "1a", 0.6326, 0.2327, 0.5319], ["Mn", "1a", 0.6766, 0.9033, 0.8108], ["Mn", "1a", 0.6655, 0.9027, 0.4218], ["Mn", "1a", 0.7631, 0.6067, 0.1466], ["Mn", "1a", 0.7702, 0.6025, 0.6658], ["Te", "1a", 0.027, 0.7352, 0.8135], ["Te", "1a", 0.0206, 0.7267, 0.31], ["Te", "1a", 0.3772, 0.1127, 0.8798], ["Te", "1a", 0.3714, 0.1104, 0.3775], ["Te", "1a", 0.4776, 0.5775, 0.9802], ["Te", "1a", 0.4902, 0.575, 0.484], ["Te", "1a", 0.9114, 0.2618, 0.7091], ["Te", "1a", 0.9099, 0.2607, 0.2037]], "relaxed_in": "r²SCAN+rVV10", "starting_structure": "a guess, made by putting other elements into another crystal's structure, and relaxing or resizing it with learned potentials"}, "values": {"sites": {"Mn1": {"Vzz_1e21_V_per_m2": 2.19, "asymmetry": 0.5, "Vzz_axis": "towards a neighbouring Te", "isotope": "55Mn", "quadrupole_coupling_size_MHz": 17.5, "highest_NQR_line_MHz": 5.01}, "Mn2": {"Vzz_1e21_V_per_m2": -2.88, "asymmetry": 0.35, "Vzz_axis": "towards a neighbouring Te", "isotope": "55Mn", "quadrupole_coupling_size_MHz": 23.0, "highest_NQR_line_MHz": 6.73}, "Mn3": {"Vzz_1e21_V_per_m2": 1.68, "asymmetry": 0.27, "Vzz_axis": "at 14° to its shortest bond (to Te)", "isotope": "55Mn", "quadrupole_coupling_size_MHz": 13.4, "highest_NQR_line_MHz": 3.97}, "Mn4": {"Vzz_1e21_V_per_m2": 2.37, "asymmetry": 0.09, "Vzz_axis": "at 16° to its shortest bond (to Te)", "isotope": "55Mn", "quadrupole_coupling_size_MHz": 18.9, "highest_NQR_line_MHz": 5.66}, "Mn5": {"Vzz_1e21_V_per_m2": -0.79, "asymmetry": 0.51, "Vzz_axis": "towards a neighbouring Te", "isotope": "55Mn", "quadrupole_coupling_size_MHz": 6.27, "highest_NQR_line_MHz": 1.8}, "Mn6": {"Vzz_1e21_V_per_m2": 3.96, "asymmetry": 0.59, "Vzz_axis": "at 86° to its shortest bond (to Te)", "isotope": "55Mn", "quadrupole_coupling_size_MHz": 31.6, "highest_NQR_line_MHz": 8.93}, "Mn7": {"Vzz_1e21_V_per_m2": 5.13, "asymmetry": 0.44, "Vzz_axis": "at 81° to its shortest bond (to Te)", "isotope": "55Mn", "quadrupole_coupling_size_MHz": 41.0, "highest_NQR_line_MHz": 11.9}, "Mn8": {"Vzz_1e21_V_per_m2": 3.11, "asymmetry": 0.46, "Vzz_axis": "at 22° to its shortest bond (to Te)", "isotope": "55Mn", "quadrupole_coupling_size_MHz": 24.8, "highest_NQR_line_MHz": 7.17}, "Mn9": {"Vzz_1e21_V_per_m2": -1.27, "asymmetry": 0.65, "Vzz_axis": "at 29° to its shortest bond (to Te)", "isotope": "55Mn", "quadrupole_coupling_size_MHz": 10.1, "highest_NQR_line_MHz": 2.85}, "Te1": {"Vzz_1e21_V_per_m2": -10.8, "asymmetry": 0.46}, "Te2": {"Vzz_1e21_V_per_m2": 8.04, "asymmetry": 0.96}, "Te3": {"Vzz_1e21_V_per_m2": -14.6, "asymmetry": 0.3}, "Te4": {"Vzz_1e21_V_per_m2": -14.9, "asymmetry": 0.31}, "Te5": {"Vzz_1e21_V_per_m2": 13.3, "asymmetry": 0.77}, "Te6": {"Vzz_1e21_V_per_m2": 12.6, "asymmetry": 0.92}, "Te7": {"Vzz_1e21_V_per_m2": -9.53, "asymmetry": 0.67}, "Te8": {"Vzz_1e21_V_per_m2": -10.3, "asymmetry": 0.82}}}, "ground_state": {"method": "r²SCAN+rVV10", "program": "dft", "energy_above_hull_meV_per_atom": 120, "magnetic_order": "antiferromagnetic"}, "notes_on_the_results": {"notes": ["By Löwdin's projections, Mn6's d orbitals hold 5.54 electrons, and dxy + dx²−y² − (dxz + dyz)/2 − dz² is +0.11, with z along the axis of Vzz; Mn7's d orbitals hold 5.53 electrons, and dxy + dx²−y² − (dxz + dyz)/2 − dz² is +0.12, with z along the axis of Vzz; Mn8's d orbitals hold 5.50 electrons, and dxy + dx²−y² − (dxz + dyz)/2 − dz² is +0.04, with z along the axis of Vzz. These counts move charge from anions to cations, so they compare only between sites with like neighbours, and to about 0.03 electron. A positive imbalance makes Vzz more positive, but uneven p orbitals, which aren't counted, often outweigh it.", "Where the asymmetry is near 1, Vzz's sign and axis say little.", "The remaining notes are on the crystal's structure and ground state.", "The crystal's relaxation moved far from the starting structure.", "The ground state's band edges weren't searched for again with spin–orbit coupling, so its gap with that may be too wide.", "Calculated moments can open a gap as narrow as this crystal's in one that is really a metal, as r²SCAN's do in TaSe₂, though a real gap may also be wider."]}, "run_times": {"this_property": ["r²SCAN+rVV10 single point with electric field gradients (34 atoms, 120 k-points, spin-polarised): 49 min on 16 vCPUs (AMD EPYC).", "r²SCAN+rVV10 single point (34 atoms, 120 k-points, spin-polarised): 54 min on 16 vCPUs (AMD EPYC).", "Together these used 28 vCPU-hours."]}}